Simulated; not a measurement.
{"formula": "HfZrZn", "space_group": "Fmmm", "property": "relaxed structure and formation energy", "method": {"name": "r²SCAN", "program": "dft", "known_error": "On alloys and other crystals with few anions or none in our tests, it missed measured formation enthalpies by 0.05 eV per atom and volumes by 1.5% on average. Its competing phases and elements may have used any of our builds. Put on one zero, their energies agreed within 0.13 meV per atom in nine of ten, but about one magnetic run in fifty ended in another state."}, "notes": ["The values with spin–orbit coupling rest on a further run, with no atom moved. All the others leave it out.", "The hull is built from a list of measured and predicted phases of these elements, in the same method. Most of those were relaxed by a learned potential and then loosely by DFT, which in a few left the potential's cell as it was.", "In our tests the cohesive energies of 22 transition metals missed by 0.4 eV per atom on average, and a compound carries its elements' errors in proportion.", "The states at the Fermi level are averaged over about 0.1 eV.", "The formation energy is relative to hcp Hf, ω-Zr (lower in r²SCAN than its usual form) and hcp Zn.", "Our list of phases has no other structure of this formula, so none was compared."], "structure": {"cell": {"a": 4.854, "b": 9.811, "c": 9.879}, "sites": [["Hf", "8i", 0, 0, 0.1519], ["Zr", "8h", 0, 0.3491, 0], ["Zn", "8f", 0.25, 0.25, 0.25]], "relaxed_in": "r²SCAN", "before_relaxation": {"source": "a calculated one from the Alexandria database", "space_group": "Fmmm", "cell": {"a": 4.873, "b": 9.864, "c": 9.937}, "sites": [["Hf", "8i", 0, 0, 0.1515], ["Zr", "8h", 0, 0.3494, 0], ["Zn", "8f", 0.25, 0.25, 0.25]]}}, "values": {"formation_energy_eV_per_atom": -0.181, "energy_above_hull_meV_per_atom": 35, "cohesive_energy_eV_per_atom": 4.69, "band_gap_eV": 0.0, "states_at_fermi_level_per_eV_per_atom": 0.77, "unenhanced_sommerfeld_coefficient_mJ_per_K2_per_mol_of_atoms": 1.81, "density_g_per_cm3": 9.46, "volume_Å3_per_atom": 19.6, "magnetic_order": "none", "formation_energy_with_spin_orbit_eV_per_atom": -0.181, "band_gap_with_spin_orbit_eV": 0.0, "states_at_fermi_level_with_spin_orbit_per_eV_per_atom": 0.77, "dimensions_of_bonding": 3, "is_polar": false, "nearest_neighbours_Å": {"Zn–Zn": 2.43, "Hf–Zn": 2.9, "Zr–Zn": 2.92}, "neighbours": {"Hf": "4 Zn at 2.90 Å, 3 Hf (1 at 3.00 and 2 at 3.11 Å) and 8 Zr (4 at 3.21 and 4 at 3.74 Å)", "Zr": "4 Zn at 2.92 Å, 3 Zr (1 at 2.96 and 2 at 3.11 Å) and 8 Hf (4 at 3.21 and 4 at 3.74 Å)", "Zn": "2 Zn at 2.43 Å (180° apart), 4 Hf at 2.90 Å and 4 Zr at 2.92 Å"}, "lowest_mixture_of_other_formulas": [{"formula": "Hf2Zn", "space_group": "I4/mmm", "share_of_atoms": 0.4, "formation_energy_eV_per_atom": -0.202, "structure_is_from": "the Materials Project"}, {"formula": "ZrZn", "space_group": "Pm-3m", "share_of_atoms": 0.4, "formation_energy_eV_per_atom": -0.322, "structure_is_from": "the Materials Project"}, {"formula": "HfZr2", "space_group": "P6/mmm", "share_of_atoms": 0.2, "formation_energy_eV_per_atom": -0.03, "structure_is_from": "OQMD"}], "energy_above_that_mixture_meV_per_atom": 35}, "notes_on_the_results": {"notes": ["DFT reaches this structure both by itself and after a learned potential has taken the relaxation's first steps. No distortion of lower symmetry was looked for, except any that an order of spins or orbitals brings, so the crystal may be unstable against one.", "No lower state came from starting with parallel or opposed spins."]}, "run_times": {"relaxation_and_ground_state": ["The learned potential PET-MAD, first guess at the structure, which DFT may not use (6 atoms): 11 s on 4 vCPUs (Intel Xeon).", "r²SCAN single point, 12 runs: from 13 s (6 atoms, 320 k-points, light settings) to 47 s (12 atoms, 160 k-points, spin-polarised, light settings) on 4 vCPUs (Intel Xeon), summing to 6.9 min.", "r²SCAN relaxation, 3 runs (6 atoms): from 21 s (160 k-points, 5 steps) to 44 s (7×7×7 k-mesh, 8 steps) on 4 vCPUs (Intel Xeon), summing to 96 s.", "r²SCAN single point with band energies (6 atoms, 360 k-points, bands at 345 k-points): 14 s on 16 vCPUs (Intel Xeon).", "r²SCAN single point with density of states (6 atoms, 6×6×6 k-mesh, 12×12×12 k-mesh for the density of states): 25 s on 4 vCPUs (Intel Xeon).", "r²SCAN+SOC single point with density of states (6 atoms, 6×6×6 k-mesh, 12×12×12 k-mesh for the density of states): 59 s on 16 vCPUs (AMD EPYC).", "Together these used 56 vCPU-minutes."]}}